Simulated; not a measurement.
{"series": "exchange with a surface group, as the crystal changes (reaction: Al(CH₃)₃(g) + H* → Al(CH₃)₂* + CH₄(g); face: (001)-2×2; cover of the other sites: H; at a surface P atom)", "what_changes": "the crystal", "about": "These values are gathered from the members' own records, and the series may have further members that aren't given here. A pair of members is compared in the methods that have both. The methods disagree on it if two put it in opposite orders, each by more than any stated margin, and it's otherwise too close to tell if one is within that margin. Signs are counted likewise. A percentage is null where the mean size is within the margin. Agreement between methods doesn't show that they're right.", "quantities": [{"quantity": "the barrier from the lowest earlier minimum on the surface to the saddle, in eV", "methods_and_checks": ["Plane-wave PAW DFT on slabs in the DFT code, with no zero-point terms. A learned potential proposed the structures, r²SCAN+rVV10 converged them, and any other method is a single point on those. This sort of step hasn't been checked against measurements. Where 17 of our saddles' energies from the gas were set against experiments, mostly for small molecules on silicon and metals, r²SCAN+rVV10 was off by 0.38 eV on average (70% of their mean size), and too low in 16. On the same structures the error was 0.30 eV (55%) in rev-vdW-DF2, 0.28 eV (51%) in RPBE. RPBE has no dispersion term, so can put a state that dispersion binds, as it does a large adsorbed molecule, far too high. The methods' agreement is therefore also counted without it."], "members": [{"member": "GaP", "r²SCAN+rVV10": 0.83, "HSE06-D3(BJ)": 0.88, "rev-vdW-DF2": 0.8, "RPBE": 0.64, "ωB97M-V": 1.14}, {"member": "InP", "r²SCAN+rVV10": 0.88, "HSE06-D3(BJ)": 0.91, "rev-vdW-DF2": 0.83, "RPBE": 0.7, "ωB97M-V": 1.18}, {"member": "In₀.₅Ga₀.₅P", "r²SCAN+rVV10": 0.87, "HSE06-D3(BJ)": 0.9, "rev-vdW-DF2": 0.82, "RPBE": 0.69, "ωB97M-V": 1.17}], "agreement": {"margin": 0.03, "all methods but RPBE": {"on_each_member's_sign": {"agree": 3, "disagree": 0}, "on_each_pair's_order": {"agree": 0, "disagree": 0, "too_close_to_tell": 3}}, "all methods": {"on_each_member's_sign": {"agree": 3, "disagree": 0}, "on_each_pair's_order": {"agree": 0, "disagree": 0, "too_close_to_tell": 3}}, "HSE06-D3(BJ) against r²SCAN+rVV10": {"on_each_member's_sign": {"agree": 3, "disagree": 0}, "on_each_pair's_order": {"agree": 0, "disagree": 0, "too_close_to_tell": 3}, "mean_difference": 0.0367, "mean_absolute_difference_as_percent_of_the_mean_size": 4.3, "mean_absolute_difference_in_changes_between_members_as_percent_of_their_mean_size": 40.0}, "rev-vdW-DF2 against r²SCAN+rVV10": {"on_each_member's_sign": {"agree": 3, "disagree": 0}, "on_each_pair's_order": {"agree": 0, "disagree": 0, "too_close_to_tell": 3}, "mean_difference": -0.0433, "mean_absolute_difference_as_percent_of_the_mean_size": 5.0, "mean_absolute_difference_in_changes_between_members_as_percent_of_their_mean_size": 40.0}, "ωB97M-V against r²SCAN+rVV10": {"on_each_member's_sign": {"agree": 3, "disagree": 0}, "on_each_pair's_order": {"agree": 1, "disagree": 0, "too_close_to_tell": 2}, "mean_difference": 0.303, "mean_absolute_difference_as_percent_of_the_mean_size": 35.3, "mean_absolute_difference_in_changes_between_members_as_percent_of_their_mean_size": 20.0}, "RPBE against r²SCAN+rVV10": {"on_each_member's_sign": {"agree": 3, "disagree": 0}, "on_each_pair's_order": {"agree": 2, "disagree": 0, "too_close_to_tell": 1}, "mean_difference": -0.183, "mean_absolute_difference_as_percent_of_the_mean_size": 21.3, "mean_absolute_difference_in_changes_between_members_as_percent_of_their_mean_size": 20.0}}}, {"quantity": "the largest rise on the whole way from the reactants to the products, any desorption included, in eV", "methods_and_checks": ["Plane-wave PAW DFT on slabs in the DFT code, with no zero-point terms. A learned potential proposed the structures, r²SCAN+rVV10 converged them, and any other method is a single point on those. This sort of step hasn't been checked against measurements. Where 17 of our saddles' energies from the gas were set against experiments, mostly for small molecules on silicon and metals, r²SCAN+rVV10 was off by 0.38 eV on average (70% of their mean size), and too low in 16. On the same structures the error was 0.30 eV (55%) in rev-vdW-DF2, 0.28 eV (51%) in RPBE. RPBE has no dispersion term, so can put a state that dispersion binds, as it does a large adsorbed molecule, far too high. The methods' agreement is therefore also counted without it."], "members": [{"member": "GaP", "r²SCAN+rVV10": 0.83, "HSE06-D3(BJ)": 0.88, "rev-vdW-DF2": 0.8, "RPBE": 0.64, "ωB97M-V": 1.14}, {"member": "InP", "r²SCAN+rVV10": 0.88, "HSE06-D3(BJ)": 0.91, "rev-vdW-DF2": 0.83, "RPBE": 0.7, "ωB97M-V": 1.18}, {"member": "In₀.₅Ga₀.₅P", "r²SCAN+rVV10": 0.87, "HSE06-D3(BJ)": 0.9, "rev-vdW-DF2": 0.82, "RPBE": 0.69, "ωB97M-V": 1.17}], "agreement": {"margin": 0.03, "all methods but RPBE": {"on_each_member's_sign": {"agree": 3, "disagree": 0}, "on_each_pair's_order": {"agree": 0, "disagree": 0, "too_close_to_tell": 3}}, "all methods": {"on_each_member's_sign": {"agree": 3, "disagree": 0}, "on_each_pair's_order": {"agree": 0, "disagree": 0, "too_close_to_tell": 3}}, "HSE06-D3(BJ) against r²SCAN+rVV10": {"on_each_member's_sign": {"agree": 3, "disagree": 0}, "on_each_pair's_order": {"agree": 0, "disagree": 0, "too_close_to_tell": 3}, "mean_difference": 0.0367, "mean_absolute_difference_as_percent_of_the_mean_size": 4.3, "mean_absolute_difference_in_changes_between_members_as_percent_of_their_mean_size": 40.0}, "rev-vdW-DF2 against r²SCAN+rVV10": {"on_each_member's_sign": {"agree": 3, "disagree": 0}, "on_each_pair's_order": {"agree": 0, "disagree": 0, "too_close_to_tell": 3}, "mean_difference": -0.0433, "mean_absolute_difference_as_percent_of_the_mean_size": 5.0, "mean_absolute_difference_in_changes_between_members_as_percent_of_their_mean_size": 40.0}, "ωB97M-V against r²SCAN+rVV10": {"on_each_member's_sign": {"agree": 3, "disagree": 0}, "on_each_pair's_order": {"agree": 1, "disagree": 0, "too_close_to_tell": 2}, "mean_difference": 0.303, "mean_absolute_difference_as_percent_of_the_mean_size": 35.3, "mean_absolute_difference_in_changes_between_members_as_percent_of_their_mean_size": 20.0}, "RPBE against r²SCAN+rVV10": {"on_each_member's_sign": {"agree": 3, "disagree": 0}, "on_each_pair's_order": {"agree": 2, "disagree": 0, "too_close_to_tell": 1}, "mean_difference": -0.183, "mean_absolute_difference_as_percent_of_the_mean_size": 21.3, "mean_absolute_difference_in_changes_between_members_as_percent_of_their_mean_size": 20.0}}}, {"quantity": "the saddle's energy from the gas, in eV", "methods_and_checks": ["Plane-wave PAW DFT on slabs in the DFT code, with no zero-point terms. A learned potential proposed the structures, r²SCAN+rVV10 converged them, and any other method is a single point on those. This sort of step hasn't been checked against measurements. Where 17 of our saddles' energies from the gas were set against experiments, mostly for small molecules on silicon and metals, r²SCAN+rVV10 was off by 0.38 eV on average (70% of their mean size), and too low in 16. On the same structures the error was 0.30 eV (55%) in rev-vdW-DF2, 0.28 eV (51%) in RPBE. RPBE has no dispersion term, so can put a state that dispersion binds, as it does a large adsorbed molecule, far too high. The methods' agreement is therefore also counted without it."], "members": [{"member": "GaP", "r²SCAN+rVV10": -0.21, "HSE06-D3(BJ)": -0.35, "rev-vdW-DF2": -0.12, "RPBE": 0.57, "ωB97M-V": 0.08}, {"member": "InP", "r²SCAN+rVV10": -0.23, "HSE06-D3(BJ)": -0.37, "rev-vdW-DF2": -0.14, "RPBE": 0.51, "ωB97M-V": 0.05}, {"member": "In₀.₅Ga₀.₅P", "r²SCAN+rVV10": -0.28, "HSE06-D3(BJ)": -0.44, "rev-vdW-DF2": -0.2, "RPBE": 0.55, "ωB97M-V": -0.01}], "agreement": {"margin": 0.03, "all methods but RPBE": {"on_each_member's_sign": {"agree": 0, "disagree": 2, "too_close_to_tell": 1}, "on_each_pair's_order": {"agree": 2, "disagree": 0, "too_close_to_tell": 1}}, "all methods": {"on_each_member's_sign": {"agree": 0, "disagree": 3}, "on_each_pair's_order": {"agree": 0, "disagree": 1, "too_close_to_tell": 2}}, "HSE06-D3(BJ) against r²SCAN+rVV10": {"on_each_member's_sign": {"agree": 3, "disagree": 0}, "on_each_pair's_order": {"agree": 2, "disagree": 0, "too_close_to_tell": 1}, "mean_difference": -0.147, "mean_absolute_difference_as_percent_of_the_mean_size": 61.1, "mean_absolute_difference_in_changes_between_members_as_percent_of_their_mean_size": 28.6}, "rev-vdW-DF2 against r²SCAN+rVV10": {"on_each_member's_sign": {"agree": 3, "disagree": 0}, "on_each_pair's_order": {"agree": 2, "disagree": 0, "too_close_to_tell": 1}, "mean_difference": 0.0867, "mean_absolute_difference_as_percent_of_the_mean_size": 36.1, "mean_absolute_difference_in_changes_between_members_as_percent_of_their_mean_size": 14.3}, "ωB97M-V against r²SCAN+rVV10": {"on_each_member's_sign": {"agree": 0, "disagree": 2, "too_close_to_tell": 1}, "on_each_pair's_order": {"agree": 2, "disagree": 0, "too_close_to_tell": 1}, "mean_difference": 0.28, "mean_absolute_difference_as_percent_of_the_mean_size": 116.7, "mean_absolute_difference_in_changes_between_members_as_percent_of_their_mean_size": 28.6}, "RPBE against r²SCAN+rVV10": {"on_each_member's_sign": {"agree": 0, "disagree": 3}, "on_each_pair's_order": {"agree": 0, "disagree": 1, "too_close_to_tell": 2}, "mean_difference": 0.783, "mean_absolute_difference_as_percent_of_the_mean_size": 326.4, "mean_absolute_difference_in_changes_between_members_as_percent_of_their_mean_size": 128.6}}}, {"quantity": "the adsorption energy, in eV", "methods_and_checks": ["Plane-wave PAW DFT on slabs in the DFT code, with no zero-point terms. A learned potential proposed the structures, r²SCAN+rVV10 converged them, and any other method is a single point on those. This sort of step hasn't been checked against measurements. Where 17 of our saddles' energies from the gas were set against experiments, mostly for small molecules on silicon and metals, r²SCAN+rVV10 was off by 0.38 eV on average (70% of their mean size), and too low in 16. On the same structures the error was 0.30 eV (55%) in rev-vdW-DF2, 0.28 eV (51%) in RPBE. RPBE has no dispersion term, so can put a state that dispersion binds, as it does a large adsorbed molecule, far too high. The methods' agreement is therefore also counted without it."], "members": [{"member": "GaP", "r²SCAN+rVV10": -1.04, "HSE06-D3(BJ)": -1.23, "rev-vdW-DF2": -0.92, "RPBE": -0.08, "ωB97M-V": -1.06}, {"member": "InP", "r²SCAN+rVV10": -1.11, "HSE06-D3(BJ)": -1.28, "rev-vdW-DF2": -0.97, "RPBE": -0.19, "ωB97M-V": -1.13}, {"member": "In₀.₅Ga₀.₅P", "r²SCAN+rVV10": -1.15, "HSE06-D3(BJ)": -1.34, "rev-vdW-DF2": -1.02, "RPBE": -0.13, "ωB97M-V": -1.18}], "agreement": {"margin": 0.03, "all methods but RPBE": {"on_each_member's_sign": {"agree": 3, "disagree": 0}, "on_each_pair's_order": {"agree": 3, "disagree": 0}}, "all methods": {"on_each_member's_sign": {"agree": 3, "disagree": 0}, "on_each_pair's_order": {"agree": 2, "disagree": 1}}, "HSE06-D3(BJ) against r²SCAN+rVV10": {"on_each_member's_sign": {"agree": 3, "disagree": 0}, "on_each_pair's_order": {"agree": 3, "disagree": 0}, "mean_difference": -0.183, "mean_absolute_difference_as_percent_of_the_mean_size": 16.7, "mean_absolute_difference_in_changes_between_members_as_percent_of_their_mean_size": 18.2}, "rev-vdW-DF2 against r²SCAN+rVV10": {"on_each_member's_sign": {"agree": 3, "disagree": 0}, "on_each_pair's_order": {"agree": 3, "disagree": 0}, "mean_difference": 0.13, "mean_absolute_difference_as_percent_of_the_mean_size": 11.8, "mean_absolute_difference_in_changes_between_members_as_percent_of_their_mean_size": 18.2}, "ωB97M-V against r²SCAN+rVV10": {"on_each_member's_sign": {"agree": 3, "disagree": 0}, "on_each_pair's_order": {"agree": 3, "disagree": 0}, "mean_difference": -0.0233, "mean_absolute_difference_as_percent_of_the_mean_size": 2.1, "mean_absolute_difference_in_changes_between_members_as_percent_of_their_mean_size": 9.1}, "RPBE against r²SCAN+rVV10": {"on_each_member's_sign": {"agree": 3, "disagree": 0}, "on_each_pair's_order": {"agree": 2, "disagree": 1}, "mean_difference": 0.967, "mean_absolute_difference_as_percent_of_the_mean_size": 87.9, "mean_absolute_difference_in_changes_between_members_as_percent_of_their_mean_size": 90.9}}}, {"quantity": "the reaction energy, in eV", "methods_and_checks": ["Plane-wave PAW DFT on slabs in the DFT code, with no zero-point terms. A learned potential proposed the structures, r²SCAN+rVV10 converged them, and any other method is a single point on those. This sort of step hasn't been checked against measurements. Where 17 of our saddles' energies from the gas were set against experiments, mostly for small molecules on silicon and metals, r²SCAN+rVV10 was off by 0.38 eV on average (70% of their mean size), and too low in 16. On the same structures the error was 0.30 eV (55%) in rev-vdW-DF2, 0.28 eV (51%) in RPBE. RPBE has no dispersion term, so can put a state that dispersion binds, as it does a large adsorbed molecule, far too high. The methods' agreement is therefore also counted without it."], "members": [{"member": "GaP", "r²SCAN+rVV10": -1.47, "HSE06-D3(BJ)": -1.61, "rev-vdW-DF2": -1.36, "RPBE": -1.0, "ωB97M-V": -1.36}, {"member": "InP", "r²SCAN+rVV10": -1.52, "HSE06-D3(BJ)": -1.66, "rev-vdW-DF2": -1.41, "RPBE": -1.08, "ωB97M-V": -1.42}, {"member": "In₀.₅Ga₀.₅P", "r²SCAN+rVV10": -1.63, "HSE06-D3(BJ)": -1.78, "rev-vdW-DF2": -1.54, "RPBE": -1.11, "ωB97M-V": -1.51}], "agreement": {"margin": 0.03, "all methods but RPBE": {"on_each_member's_sign": {"agree": 3, "disagree": 0}, "on_each_pair's_order": {"agree": 3, "disagree": 0}}, "all methods": {"on_each_member's_sign": {"agree": 3, "disagree": 0}, "on_each_pair's_order": {"agree": 2, "disagree": 0, "too_close_to_tell": 1}}, "HSE06-D3(BJ) against r²SCAN+rVV10": {"on_each_member's_sign": {"agree": 3, "disagree": 0}, "on_each_pair's_order": {"agree": 3, "disagree": 0}, "mean_difference": -0.143, "mean_absolute_difference_as_percent_of_the_mean_size": 9.3, "mean_absolute_difference_in_changes_between_members_as_percent_of_their_mean_size": 6.3}, "rev-vdW-DF2 against r²SCAN+rVV10": {"on_each_member's_sign": {"agree": 3, "disagree": 0}, "on_each_pair's_order": {"agree": 3, "disagree": 0}, "mean_difference": 0.103, "mean_absolute_difference_as_percent_of_the_mean_size": 6.7, "mean_absolute_difference_in_changes_between_members_as_percent_of_their_mean_size": 12.5}, "ωB97M-V against r²SCAN+rVV10": {"on_each_member's_sign": {"agree": 3, "disagree": 0}, "on_each_pair's_order": {"agree": 3, "disagree": 0}, "mean_difference": 0.11, "mean_absolute_difference_as_percent_of_the_mean_size": 7.1, "mean_absolute_difference_in_changes_between_members_as_percent_of_their_mean_size": 12.5}, "RPBE against r²SCAN+rVV10": {"on_each_member's_sign": {"agree": 3, "disagree": 0}, "on_each_pair's_order": {"agree": 2, "disagree": 0, "too_close_to_tell": 1}, "mean_difference": 0.477, "mean_absolute_difference_as_percent_of_the_mean_size": 31.0, "mean_absolute_difference_in_changes_between_members_as_percent_of_their_mean_size": 50.0}}}]}